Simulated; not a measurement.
{"formula": "Sr5W3O14", "space_group": "Cc", "property": "Pockels effect", "method": {"name": "r²SCAN perturbation theory for χ⁽²⁾, the Raman tensors, the Born charges and the vibrations at Γ, in a clamped cell at 0 K and at low optical frequency", "program": "The DFT code, with our own scripts for combining those by Veithen, Gonze and Ghosez's formula", "known_error": "The error of these figures isn't known, since our tests against measurement counted no such run."}, "notes": ["A direction in square brackets is a lattice vector's.", "The values leave out spin–orbit coupling.", "The remaining notes are on the crystal's structure and ground state.", "The crystal's structure is within 0.1 Å of space group Aea2.", "The gap in r²SCAN is typically 20 to 30% too narrow, by our tests."], "values": {"largest_r_pm_per_V": null, "largest_n3r_pm_per_V": null, "largest_n3r_over_the_permittivity_along_the_field_pm_per_V": null}, "structure": {"cell": {"a": 10.821, "b": 10.727, "c": 10.876, "beta": 89.99}, "sites": [["Sr", "4a", 0, 0.0003, 0], ["Sr", "4a", -0.0001, 0.5004, 0.0533], ["Sr", "4a", 0.0041, 0.2516, 0.278], ["Sr", "4a", 0.2417, 0.2637, 0.5362], ["Sr", "4a", 0.241, 0.2364, 0.0174], ["W", "4a", 0.2428, 0.4916, 0.7743], ["W", "4a", 0.2428, 0.0086, 0.779], ["W", "4a", 0.484, 0.25, 0.2766], ["O", "4a", 0.0111, 0.2049, 0.6122], ["O", "4a", 0.011, 0.2952, 0.941], ["O", "4a", 0.1266, 0.1275, 0.8214], ["O", "4a", 0.1267, 0.3724, 0.7321], ["O", "4a", 0.1522, 0.431, 0.4026], ["O", "4a", 0.1528, 0.0682, 0.1505], ["O", "4a", 0.1703, 0.3878, 0.168], ["O", "4a", 0.1709, 0.1121, 0.3854], ["O", "4a", 0.336, 0.39, 0.8854], ["O", "4a", 0.3364, 0.1103, 0.6681], ["O", "4a", 0.3531, 0.4316, 0.6521], ["O", "4a", 0.3535, 0.0695, 0.9011], ["O", "4a", 0.3748, 0.1286, 0.2324], ["O", "4a", 0.3746, 0.3712, 0.3209]], "relaxed_in": "r²SCAN", "starting_structure": "a calculated one from the Materials Project"}, "ground_state": {"method": "r²SCAN", "program": "dft", "energy_above_hull_meV_per_atom": 68, "magnetic_order": "none"}, "notes_on_the_results": {"notes": ["This run failed a check, so its figures are only in these notes, as calculated, and aren't given as values. A polar vibration, at 4 cm⁻¹, is too near zero to tell whether the crystal would distort, since for such a vibration a real frequency under 20 cm⁻¹ can't be told from an imaginary one. That vibration's kinetic energy is 86% Sr. The polar vibrations' springs are so weak, above all that of the one at 4 cm⁻¹, that an error of 0.06 eV/Å² in the force constants could change the result by more than a quarter.", "The electrons' response keeps r²SCAN's own gap, which is about 2.8 eV on its k-mesh, though a mesh can miss the band edges. The cell is clamped, as above its acoustic resonances, so the part that a piezoelectric strain adds is left out.", "r in pm/V, with its electrons' and its ions' parts in brackets, and x, y and z along a, b and c: r₆₂ = −42.0 (−0.15, −41.8), r₁₁ = −10.7 (−0.31, −10.4), r₂₁ = −6.73 (−0.15, −6.58), r₂₃ = +5.76 (−0.01, +5.77), r₃₁ = −3.64 (−0.05, −3.58), r₅₃ = +3.63 (−0.05, +3.68), and the other independent entries are smaller.", "The largest coefficient for any polarisation of the light and direction of the field is 43.0 pm/V, for light polarised along [110] and a field at θ = 85° from z and φ = −102° from x. The clamped permittivity along that field is 1555.", "Of that coefficient, taken as positive, the electrons give +0.19 pm/V and the ions +42.8. The ions' largest part comes from the vibration at 4 cm⁻¹ (+32.5 pm/V, with its kinetic energy 86% on Sr). With the force constants stiffer by an assumed error of 0.06 eV/Å², the largest r would be about 12.3 pm/V. With them as much softer, it could change far more.", "The electrons' refractive index n at low frequency is 2.014 for light polarised along c; 2.023 along a; 2.037 along b (x lies along a, and z is normal to a and b). A field E changes the refractive index n by −n³rE/2.", "The product n³r reaches 360 pm/V, for about the same light and field as r.", "The ratio of n³r to the clamped permittivity along the field reaches 2.97 pm/V, for light polarised along a and a field along a. There n is 2.023, the clamped permittivity is 29.8, and r is 10.7 pm/V, of which the electrons give +0.31 pm/V and the ions +10.4. The ions' largest parts come from the vibrations at 73 cm⁻¹ (−2.12 pm/V, with its kinetic energy 72% on Sr, 18% on W and 11% on O) and 172 cm⁻¹ (+1.74 pm/V, with 67% on O and 27% on Sr)."]}, "run_times": {"this_property": ["r²SCAN DFPT Raman tensors and χ⁽²⁾ with their ground state (44 atoms, 2×2×2 k-mesh, 18-point k-mesh for the density and further k-points of its own for the field's response): 4.5 min on 16 vCPUs (AMD EPYC).", "r²SCAN DFPT Γ-point phonons, permittivity and Born charges with their ground state (44 atoms, 18 k-points, further k-points of its own for the field's response): 10 s on one H100 GPU.", "r²SCAN DFPT Γ-point phonons with their ground state (44 atoms, 72 k-points): 19 s on one H100 GPU.", "Together these used 71 vCPU-minutes and 29 s of an H100."]}}